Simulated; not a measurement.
{"formula": "Ca3CoAl4O10", "space_group": "Pca2_1", "property": "effective masses", "method": {"name": "r²SCAN+U without spin–orbit coupling or phonons, as the bare bands' conductivity masses, averaged over each edge's carriers at 300 K", "program": "The DFT code and BoltzTraP2 26.3.1"}, "notes": ["A carrier's mass is the harmonic mean over directions.", "The distance to the next band is the least at one k-point, among the states within 0.1 eV of the edge.", "A density-of-states mass is that of one band with both spins which would hold as many carriers.", "The moments are held in their order, which a real crystal may have lost at 300 K. Another order, even of nearly the same energy, can halve or double a heavy mass.", "Values are capped at 50 mₑ. A heavier mass is only rough, and the interpolation's noise can make it far too light.", "These masses can depend strongly on the U, and with the same U two codes differed by a quarter in one of our tests. Real carriers in such a crystal may hop as small polarons, which are left out.", "The remaining notes are on the crystal's structure and ground state.", "In our tests on oxides, the gap in r²SCAN with a U missed measured ones by 0.5 eV on average, and was about as often too wide as too narrow.", "r²SCAN+U can choose the wrong magnetic order, or give one to a crystal that really has none."], "caution": "Some of these results are doubtful; see the notes after them.", "values": {"electron_mass_mₑ": 0.73, "electron_masses_by_direction_mₑ": {"along c": 0.71, "along a": 0.72, "along b": 0.77}, "electron_density_of_states_mass_mₑ": 0.44, "effective_density_of_conduction_states_at_300_K_per_cm3": 7.2e+18, "conduction_bottom_at": "Γ", "distance_to_the_next_conduction_band_of_its_spin_eV": 0.16, "distance_to_the_conduction_bottom_of_the_other_spin_eV": 0.18, "hole_mass_mₑ": 13, "hole_masses_by_direction_mₑ": {"along b": 5.6, "along c": 18, "along a": "over 50"}, "hole_density_of_states_mass_mₑ": 6.6, "effective_density_of_valence_states_at_300_K_per_cm3": 4.3e+20, "valence_top_at": "Γ", "distance_to_the_next_valence_band_of_its_spin_eV": 0.0, "distance_to_the_valence_top_of_the_other_spin_eV": 0.51}, "structure": {"cell": {"a": 16.785, "b": 5.123, "c": 10.681}, "sites": [["Ca", "4a", 0.1066, 0.213, 0], ["Ca", "4a", 0.1099, 0.2125, 0.3515], ["Ca", "4a", 0.2087, 0.2312, 0.6609], ["Co", "4a", 0.0794, 0.6486, 0.523], ["Al", "4a", 0.0302, 0.1384, 0.6752], ["Al", "4a", 0.0754, 0.638, 0.8215], ["Al", "4a", 0.1642, 0.7668, 0.1716], ["Al", "4a", 0.2479, 0.707, 0.9205], ["O", "4a", 0.0055, 0.5138, 0.9257], ["O", "4a", 0.0555, 0.4711, 0.682], ["O", "4a", 0.0713, 0.9319, 0.172], ["O", "4a", 0.0718, 0.979, 0.8087], ["O", "4a", 0.0869, 0.0204, 0.5486], ["O", "4a", 0.1656, 0.43, 0.1716], ["O", "4a", 0.1698, 0.5123, 0.8608], ["O", "4a", 0.1818, 0.4885, 0.4805], ["O", "4a", 0.2115, 0.9142, 0.0404], ["O", "4a", 0.2139, 0.9106, 0.3009]], "relaxed_in": "r²SCAN+U (U = 2.3 eV on Co)", "starting_structure": "a calculated one from the Materials Project"}, "ground_state": {"method": "r²SCAN+U", "program": "dft", "energy_above_hull_meV_per_atom": 10, "magnetic_order": "ferromagnetic", "kind_of_order_is_decided_in_this_method": false}, "notes_on_the_results": {"notes": ["Holes, whose edge lies at Γ: 5.58 mₑ along b, 18.4 along c and 240 along a, with a harmonic mean of 12.6. Their density-of-states mass, that of one band with both spins which would hold as many carriers as all their valleys do, is 6.65 mₑ. At the edge's own wavevector, the next band of its spin lies 0.01 eV lower. Among the states within 0.1 eV of the edge, that vertical distance falls to zero. The other spin's edge lies about 0.51 eV lower.", "The remaining notes are on the crystal's structure and ground state.", "The magnetic order is undecided, since the lowest states are too close to rank with confidence.", "The gap depends on the order: in r²SCAN+U and on the same k-points, another state, with opposed spins and no net moment, has a gap that is 0.17 eV wider."], "on_the_method": {"known_error": "We have no test on magnets or on bands as narrow as its holes', whose masses depend strongly on the functional and the U, and whose real carriers often hop as small polarons."}}, "run_times": {"this_property": ["r²SCAN+U single point with band energies, 8 runs (72 atoms, 48 k-points, spin-polarised): from 2.2 min (bands at 18 k-points) to 14 min (bands at 160 k-points) on 16 vCPUs (AMD EPYC), summing to 71 min.", "BoltzTraP2, band interpolation and Boltzmann transport (72 atoms, 14 bands, 227 irreducible k-points): 5 s on 4 vCPUs (Intel Xeon).", "Together these used 19 vCPU-hours."]}}